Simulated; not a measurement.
{"material": "LaSn₃ on SiGe(001)", "family": "metallic compounds on silicon and germanium", "design": {"semiconductor": "SiGe", "face": "(001)", "contact": "LaSn3"}, "name": "LaSn₃ on SiGe(001)", "semiconductor": "SiGe", "semiconductor_face": "(001)", "contact": "LaSn3", "contact_structure": "relaxed from COD 5910073", "contact_space_group": "Pm-3m", "spin": "none, so any magnetic order is left out", "terminating_element": null, "segregated_element": null, "method": "Periodic cells of alternating semiconductor and contact, each with two interfaces and its own orientation of the contact, which takes the strain. The learned potential PET-MAD chose each cell's endings and arrangement. Our DFT code then relaxed all but the semiconductor's middle in r²SCAN (PAW, 480 eV). A barrier joins r²SCAN's Fermi level to the bulk's HSE06 band edges through the electrostatic potential in that middle, with spin–orbit coupling in the valence edge. It and the interface energy are means of the cell's two interfaces. The interface energy is against the bulk semiconductor and the strained contact, whose strain energy is the learned potential's, at the chemical potentials given, which are in the middle of any range that is left free, and against the pure element for any added atoms. That with no reservoir has each cell at the potentials that favour it least, of those that the two crystals allow. A relaxation has settled once its forces are under 0.12 eV/Å and the next step promises under 0.03 eV, or once they are under 0.35 eV/Å and two steps have gained under 0.03 eV.", "check_against_measurements": {"summary": "This method failed its comparison with measurements on such contacts. Against published barriers of 12 compound contacts on Si and Ge, half of them sputtered nitrides and most with one reading, it was 0.30 eV off (root mean square). The difference between two contacts was 0.36 eV off, which is worse than the 0.26 eV of predicting none, and had the right sign in only 7 of 18 pairs that differ by 0.2 eV or more. Three of the nitrides, including the worst miss, had an amorphous layer at the interface, which the calculation lacks, but it fails without them too. SiGe and interface energies are unchecked. So these values are this method's, and aren't known to be a real contact's.", "properties": {}}, "notes": ["with one cell, the barrier is that of the arrangement found, and another search could give a different one", "every interface is clean and at 0 K; the search lets the outer 3 to 4 Å of each crystal mix, which for a reactive metal can take up most or all of the contact, as that may be only 11 Å thick", "the search is short and can miss the lowest arrangement, and the barriers have no image lowering or band bending", "the k-mesh is shifted to leave out the zone's centre, so states at a band's very edge aren't sampled; a negative barrier means that the Fermi level lies in the band, and its size is rough", "VASP supplied the band edges' small steps from the k-mesh to the true extrema, and the spin–orbit shift", "SiGe is an ordered crystal, which stands for the alloy with equal parts"], "electron_barrier_eV": 0.39, "hole_barrier_eV": 0.65, "hse06_band_gap_eV": 1.03, "interface_energy_J_per_m2": 0.32, "interface_energy_with_no_reservoir_J_per_m2": 1.02, "values_are": "means over the cells", "cells_without_a_result": 0, "barrier_standard_error_eV": 0.14, "barrier_standard_error_is": "from the 0.14 eV by which such a contact's cells usually scatter", "chemical_potentials_against_the_elements_eV": {"Si": 0.01, "Ge": 0.01, "La": -1.33, "Sn": -0.43}, "cells": [{"contact_face": "(110)", "contact_strains_percent": [0.1, -5.7], "area_angstrom2": 92.2, "formula": "Ge54La19Si48Sn39", "electron_barrier_eV": 0.39, "hole_barrier_eV": 0.65, "interface_energy_J_per_m2": 0.32, "k_mesh": [4, 2, 1], "largest_force_eV_per_angstrom": 0.076, "relaxation_settled": true, "thickest_mixed_layer_angstrom": 0.0, "contact_atoms": 58, "contact_atoms_over_3.6_angstrom_from_the_semiconductors": 42, "structure_from_the_learned_potential": {"lattice_angstrom": [[7.841, 0.0, 0.0], [0.0, 11.762, 0.0], [0.283, -3.85, 41.239]], "species": ["Sn", "Sn", "Sn", "Sn", "Sn", "Sn", "La", "La", "Sn", "Sn", "Sn", "La", "La", "La", "Ge", "Ge", "Ge", "Ge", "Ge", "Ge", "Si", "Si", "Si", "Si", "Si", "Si", "Ge", "Ge", "Ge", "Ge", "Ge", "Ge", "Si", "Si", "Si", "Si", "Si", "Si", "Ge", "Ge", "Ge", "Ge", "Ge", "Ge", "Si", "Si", "Si", "Si", "Si", "Si", "Ge", "Ge", "Ge", "Ge", "Ge", "Ge", "Si", "Si", "Si", "Si", "Si", "Si", "Ge", "Ge", "Ge", "Ge", "Ge", "Ge", "Si", "Si", "Si", "Si", "Si", "Si", "Ge", "Ge", "Ge", "Ge", "Ge", "Ge", "Si", "Si", "Si", "Si", "Si", "Si", "Ge", "Ge", "Ge", "Ge", "Ge", "Ge", "Si", "Si", "Si", "Si", "Si", "Si", "Ge", "Ge", "Ge", "Ge", "Ge", "Ge", "Si", "Si", "Si", "Si", "Si", "Si", "Ge", "Ge", "Ge", "Ge", "Ge", "Ge", "La", "La", "Sn", "Sn", "La", "La", "La", "Sn", "Sn", "Sn", "Sn", "Sn", "Sn", "Sn", "La", "La", "La", "Sn", "Sn", "Sn", "Sn", "Sn", "Sn", "Sn", "Sn", "Sn", "La", "La", "La", "Sn", "Sn", "Sn", "Sn", "Sn", "Sn", "Sn", "Sn", "Sn", "La", "La", "La", "Sn", "Sn", "Sn"], "cartesian_positions_angstrom": [[5.141, 5.056, -15.058], [2.296, 2.685, -14.976], [7.736, 6.972, -14.737], [4.846, 10.807, -14.563], [2.386, 8.924, -14.557], [7.66, 0.757, -14.585], [7.666, 3.951, -13.322], [5.077, 7.805, -13.01], [7.719, 9.762, -13.1], [4.564, 2.736, -13.104], [2.885, 5.207, -13.109], [2.078, 0.476, -12.059], [5.883, 0.342, -11.55], [1.665, 7.588, -11.345], [3.921, 9.811, -10.697], [0.03, 2.553, -10.432], [7.772, 5.222, -10.434], [3.884, 5.294, -10.37], [0.123, 10.256, -10.368], [3.924, 2.674, -10.31], [5.861, 9.812, -9.177], [5.872, 5.78, -9.062], [2.12, 9.827, -9.075], [1.94, 2.041, -9.032], [5.918, 2.111, -8.976], [1.903, 5.696, -8.974], [5.894, 7.833, -7.754], [5.876, 11.771, -7.712], [1.952, 7.805, -7.706], [1.987, 0.024, -7.662], [5.871, 3.972, -7.508], [1.951, 3.864, -7.489], [3.943, 0.014, -6.26], [3.919, 3.918, -6.176], [3.934, 7.836, -6.305], [-0.006, 0.002, -6.284], [-0.016, 3.92, -6.176], [-0.009, 7.84, -6.289], [3.921, 1.96, -4.852], [3.921, 5.881, -4.852], [3.921, 9.802, -4.852], [0.0, 1.96, -4.852], [0.0, 5.881, -4.852], [0.0, 9.802, -4.852], [5.881, 9.802, -3.465], [5.881, 1.96, -3.465], [5.881, 5.881, -3.465], [1.96, 9.802, -3.465], [1.96, 1.96, -3.465], [1.96, 5.881, -3.465], [5.881, 0.0, -2.079], [5.881, 3.921, -2.079], [5.881, 7.841, -2.079], [1.96, 0.0, -2.079], [1.96, 3.921, -2.079], [1.96, 7.841, -2.079], [0.0, 7.841, -0.693], [0.0, 0.0, -0.693], [0.0, 3.921, -0.693], [3.921, 7.841, -0.693], [3.921, 0.0, -0.693], [3.921, 3.921, -0.693], [0.0, 9.802, 0.693], [0.0, 1.96, 0.693], [0.0, 5.881, 0.693], [3.921, 9.802, 0.693], [3.921, 1.96, 0.693], [3.921, 5.881, 0.693], [1.96, 5.881, 2.079], [1.96, 9.802, 2.079], [1.96, 1.96, 2.079], [5.881, 5.881, 2.079], [5.881, 9.802, 2.079], [5.881, 1.96, 2.079], [1.96, 7.841, 3.465], [1.96, 0.0, 3.465], [1.96, 3.921, 3.465], [5.881, 7.841, 3.465], [5.881, 0.0, 3.465], [5.881, 3.921, 3.465], [3.921, 3.921, 4.852], [3.921, 7.841, 4.852], [3.921, 0.0, 4.852], [7.841, 3.921, 4.852], [7.841, 7.841, 4.852], [7.841, 0.0, 4.852], [3.925, 5.881, 6.242], [3.907, 9.805, 6.253], [3.915, 1.95, 6.242], [7.848, 5.882, 6.235], [7.863, 9.8, 6.249], [7.825, 1.96, 6.243], [5.89, 9.782, 7.608], [5.894, 5.938, 7.626], [1.96, 5.832, 7.633], [1.947, 1.984, 7.622], [5.867, 1.879, 7.648], [1.961, 9.847, 7.692], [5.821, 3.928, 8.887], [2.02, 7.792, 8.972], [1.934, 0.105, 9.071], [5.917, 11.651, 9.068], [5.947, 7.892, 9.072], [1.927, 3.891, 9.083], [7.671, 3.804, 10.365], [3.974, 4.014, 10.412], [3.929, 0.018, 10.419], [3.929, 7.791, 10.433], [0.143, 7.825, 10.445], [0.009, 11.736, 10.563], [7.351, 5.772, 11.714], [4.522, 1.99, 11.71], [3.374, 9.817, 11.722], [7.151, 1.94, 11.898], [0.751, 9.786, 11.904], [3.985, 5.91, 11.952], [1.802, 3.744, 12.707], [6.116, 8.194, 12.863], [3.164, 1.314, 14.129], [4.753, 10.69, 14.118], [5.402, 3.978, 14.209], [2.629, 7.925, 14.279], [0.073, 0.051, 14.363], [0.141, 5.94, 14.457], [5.337, 6.88, 15.948], [0.162, 3.086, 15.962], [2.752, 4.96, 15.974], [0.039, 8.819, 16.011], [5.425, 1.188, 16.166], [2.568, 10.744, 16.201], [2.707, 2.068, 17.76], [5.308, 9.827, 17.701], [0.097, 5.938, 17.938], [5.347, 4.029, 17.685], [0.078, 0.088, 17.805], [2.718, 7.832, 17.703], [5.301, 1.019, 19.5], [0.085, 8.915, 19.479], [2.724, 4.947, 19.566], [2.741, 10.862, 19.504], [5.316, 6.943, 19.559], [0.111, 2.992, 19.528], [0.1, 0.068, 21.181], [2.688, 7.938, 21.193], [5.328, 3.938, 21.211], [2.675, 2.05, 21.216], [5.366, 9.823, 21.212], [0.081, 5.945, 21.249], [2.752, 10.849, 22.931], [5.29, 6.913, 22.887], [0.044, 2.981, 22.968], [0.108, 8.9, 22.906], [2.704, 4.962, 22.878], [5.311, 0.991, 22.927], [5.357, 9.729, 24.712], [0.086, 5.961, 24.569], [2.688, 2.091, 24.624], [0.11, 0.024, 24.557], [2.708, 7.769, 24.906], [5.297, 4.113, 24.789]]}, "structure_relaxed_in_r2scan": {"lattice_angstrom": [[7.841, 0.0, 0.0], [0.0, 11.762, 0.0], [0.299, -3.915, 41.374]], "species": ["Sn", "Sn", "Sn", "Sn", "Sn", "Sn", "La", "La", "Sn", "Sn", "Sn", "La", "La", "La", "Ge", "Ge", "Ge", "Ge", "Ge", "Ge", "Si", "Si", "Si", "Si", "Si", "Si", "Ge", "Ge", "Ge", "Ge", "Ge", "Ge", "Si", "Si", "Si", "Si", "Si", "Si", "Ge", "Ge", "Ge", "Ge", "Ge", "Ge", "Si", "Si", "Si", "Si", "Si", "Si", "Ge", "Ge", "Ge", "Ge", "Ge", "Ge", "Si", "Si", "Si", "Si", "Si", "Si", "Ge", "Ge", "Ge", "Ge", "Ge", "Ge", "Si", "Si", "Si", "Si", "Si", "Si", "Ge", "Ge", "Ge", "Ge", "Ge", "Ge", "Si", "Si", "Si", "Si", "Si", "Si", "Ge", "Ge", "Ge", "Ge", "Ge", "Ge", "Si", "Si", "Si", "Si", "Si", "Si", "Ge", "Ge", "Ge", "Ge", "Ge", "Ge", "Si", "Si", "Si", "Si", "Si", "Si", "Ge", "Ge", "Ge", "Ge", "Ge", "Ge", "La", "La", "Sn", "Sn", "La", "La", "La", "Sn", "Sn", "Sn", "Sn", "Sn", "Sn", "Sn", "La", "La", "La", "Sn", "Sn", "Sn", "Sn", "Sn", "Sn", "Sn", "Sn", "Sn", "La", "La", "La", "Sn", "Sn", "Sn", "Sn", "Sn", "Sn", "Sn", "Sn", "Sn", "La", "La", "La", "Sn", "Sn", "Sn"], "cartesian_positions_angstrom": [[5.118, 5.051, -15.114], [2.317, 2.79, -15.029], [7.705, 7.037, -14.798], [4.774, 10.932, -14.618], [2.341, 9.014, -14.664], [7.656, 0.838, -14.662], [7.666, 4.002, -13.34], [5.043, 7.912, -13.212], [7.716, 9.802, -13.185], [4.555, 2.721, -13.102], [2.976, 5.231, -13.013], [2.115, 0.394, -12.165], [5.924, 0.346, -11.585], [1.649, 7.588, -11.416], [3.929, 9.806, -10.708], [0.04, 2.563, -10.432], [7.789, 5.204, -10.424], [3.884, 5.193, -10.33], [0.119, 10.198, -10.402], [3.915, 2.597, -10.28], [5.854, 9.801, -9.173], [5.884, 5.76, -9.056], [2.112, 9.828, -9.085], [1.927, 2.038, -8.997], [5.932, 2.096, -8.967], [1.902, 5.696, -8.968], [5.893, 7.821, -7.755], [5.881, 11.756, -7.709], [1.96, 7.803, -7.706], [1.981, 0.011, -7.66], [5.869, 3.959, -7.504], [1.948, 3.869, -7.477], [3.941, 0.016, -6.261], [3.919, 3.915, -6.167], [3.939, 7.831, -6.301], [-0.003, -0.002, -6.276], [-0.018, 3.92, -6.165], [-0.008, 7.837, -6.293], [3.921, 1.96, -4.852], [3.921, 5.881, -4.852], [3.921, 9.802, -4.852], [0.0, 1.96, -4.852], [0.0, 5.881, -4.852], [0.0, 9.802, -4.852], [5.881, 9.802, -3.465], [5.881, 1.96, -3.465], [5.881, 5.881, -3.465], [1.96, 9.802, -3.465], [1.96, 1.96, -3.465], [1.96, 5.881, -3.465], [5.881, 0.0, -2.079], [5.881, 3.921, -2.079], [5.881, 7.841, -2.079], [1.96, 0.0, -2.079], [1.96, 3.921, -2.079], [1.96, 7.841, -2.079], [0.0, 7.841, -0.693], [0.0, 0.0, -0.693], [0.0, 3.921, -0.693], [3.921, 7.841, -0.693], [3.921, 0.0, -0.693], [3.921, 3.921, -0.693], [0.0, 9.802, 0.693], [0.0, 1.96, 0.693], [0.0, 5.881, 0.693], [3.921, 9.802, 0.693], [3.921, 1.96, 0.693], [3.921, 5.881, 0.693], [1.96, 5.881, 2.079], [1.96, 9.802, 2.079], [1.96, 1.96, 2.079], [5.881, 5.881, 2.079], [5.881, 9.802, 2.079], [5.881, 1.96, 2.079], [1.96, 7.841, 3.465], [1.96, 0.0, 3.465], [1.96, 3.921, 3.465], [5.881, 7.841, 3.465], [5.881, 0.0, 3.465], [5.881, 3.921, 3.465], [3.921, 3.921, 4.852], [3.921, 7.841, 4.852], [3.921, 0.0, 4.852], [7.841, 3.921, 4.852], [7.841, 7.841, 4.852], [7.841, 0.0, 4.852], [3.926, 5.882, 6.243], [3.909, 9.802, 6.247], [3.929, 1.953, 6.238], [7.85, 5.881, 6.229], [7.859, 9.799, 6.24], [7.828, 1.966, 6.245], [5.89, 9.77, 7.601], [5.9, 5.94, 7.619], [1.959, 5.836, 7.626], [1.962, 1.985, 7.607], [5.874, 1.904, 7.654], [1.958, 9.841, 7.667], [5.834, 3.952, 8.913], [2.012, 7.805, 8.955], [1.944, 0.094, 9.037], [5.921, 11.656, 9.037], [5.943, 7.879, 9.078], [1.965, 3.89, 9.073], [7.717, 3.804, 10.349], [3.994, 4.04, 10.443], [3.935, 0.013, 10.384], [3.898, 7.797, 10.421], [0.15, 7.816, 10.436], [0.018, 11.735, 10.506], [7.388, 5.754, 11.74], [4.557, 1.976, 11.676], [3.356, 9.827, 11.697], [7.17, 1.934, 11.862], [0.755, 9.79, 11.88], [3.804, 5.958, 11.977], [1.789, 3.759, 12.776], [6.128, 8.145, 12.847], [3.218, 1.303, 14.068], [4.775, 10.675, 14.084], [5.405, 4.017, 14.085], [2.631, 7.94, 14.211], [0.094, 0.063, 14.395], [0.132, 5.962, 14.5], [5.318, 6.893, 15.954], [0.09, 3.088, 15.978], [2.73, 4.975, 15.94], [0.079, 8.849, 16.022], [5.384, 1.144, 16.2], [2.633, 10.774, 16.219], [2.683, 2.119, 17.765], [5.326, 9.77, 17.739], [0.084, 5.962, 17.983], [5.339, 4.046, 17.626], [0.085, 0.074, 17.821], [2.69, 7.85, 17.682], [5.298, 1.0, 19.48], [0.08, 8.919, 19.542], [2.702, 4.964, 19.632], [2.728, 10.878, 19.505], [5.3, 6.933, 19.624], [0.103, 3.009, 19.55], [0.081, 0.09, 21.212], [2.678, 7.957, 21.238], [5.329, 3.936, 21.221], [2.665, 2.065, 21.282], [5.366, 9.818, 21.245], [0.069, 5.954, 21.285], [2.746, 10.907, 22.937], [5.26, 6.924, 22.905], [0.051, 2.992, 22.984], [0.088, 8.9, 22.909], [2.698, 4.953, 22.907], [5.308, 1.003, 22.998], [5.371, 9.735, 24.724], [0.047, 5.955, 24.586], [2.665, 2.099, 24.728], [0.116, 0.014, 24.62], [2.679, 7.797, 25.054], [5.268, 4.079, 24.774]]}}], "notes_on_the_results": {"notes": ["the search could add or remove atoms at the chemical potentials given, as if from a reservoir, and the interface energy includes what that gained; had the two crystals been their only source, with pure elements left over, the same cells would give 1.02 J/m², or less if those elements reacted in turn"]}, "run_times": ["structure search with the learned potential PET-MAD (160 atoms): 759 s on 16 vCPUs (AMD EPYC).", "r²SCAN relaxation in our DFT code (160 atoms): 245 s on 16 vCPUs (AMD EPYC).", "r²SCAN single point in our DFT code (160 atoms): 885 s on 16 vCPUs (AMD EPYC)."]}